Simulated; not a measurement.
{"property": "adsorption energy", "adsorbate": "XeF2", "adsorbate_name": "xenon difluoride", "adsorbate_formula": "F2Xe", "surface": "bare bixbyite In₂O₃(111)", "series": ["Adsorption of fluorinating gases on bare bixbyite In₂O₃(111), changing the gas", "Adsorption of XeF2 on bare oxides, changing the oxide", "Adsorption of XeF2 on bixbyite In₂O₃(111), changing how the surface is ended"], "definition": "The energy of the slab with one adsorbate, less those of the relaxed clean slab and the free adsorbate, so that a negative one means binding. It has no zero-point, thermal or spin–orbit term.", "method": "Plane-wave PAW DFT, with a dipole correction and Gaussian smearing of 0.01 eV, extrapolated to none. r²SCAN+rVV10 relaxed the slabs at a cutoff of 570 eV with the Γ point. rev-vdW-DF2, RPBE-D3, HSE06-D3 and ωB97M-V are self-consistent single points on those structures, at 510 eV (570 for ωB97M-V). D3 is the dftd3 library's, with zero damping for RPBE and Becke–Johnson damping for HSE06. The free adsorbate is in a box, at Γ. The DFT code's cutoffs are the middle of a smooth edge, and its single points have its search for lower electronic states. The slab's runs have no spin, and that with the adsorbate was tested for a magnetic state.", "slab": "The slab was cut from the bulk crystal, with 3 trilayers, of which the lowest is held. Its back is bare and relaxed. Its cell has 72 O and 48 In, and one adsorbate on one side, which is 0.56 per nm².", "search": "The learned potential PET-MAD with D3 proposed poses from 80 starts and 24 further moves, and a second search proposed other sites for a product. DFT took a few steps in 12 trials, and went on to relax 5. The search was for the whole molecule, and didn't look for its reactions, whose products may lie much lower. Starts were put in contact, so a barrier may lie between the gas and a structure here.", "known_errors": "Against 25 measured energies of small molecules on bare MgO, TiO₂ and ZnO, r²SCAN+rVV10 passed our check. It missed them by 0.12 eV on average (20% of their mean), always binding too strongly, and changes between like cases by 0.08 eV (23%). The other methods' errors in the energies were 9% in rev-vdW-DF2, 17% in RPBE-D3, 24% in HSE06-D3 and 19% in ωB97M-V. None of those adsorbates had F or Xe, so this case counts as unchecked. In 76 adsorptions of molecules on silicon and, less often, its oxide and nitride, mostly weak ones, the mean differences from our values corrected to CCSD(T) were 8% (0.05 eV) for r²SCAN+rVV10, 10% for rev-vdW-DF2, 12% for ωB97M-V, 15% for RPBE-D3 and 17% for HSE06-D3. In 70 random cases, two searches that were at least as thorough as this one differed by over 0.05 eV in five (by up to 1.2 eV, or about 50%), and in a sixth only one of them found a minimum with the molecule whole. So a lower structure is missed in a few per cent or more. In 25 cases, 1.3 to 2 times the area moved the energy by 0.02 eV on average (1%), and 0.19 at most. In 27 cases on nine crystalline faces, a slab half as thick again moved it by 0.01 eV on average (1%) and 0.08 at most, but on rutile TiO₂(110) the thickness moved it by up to 0.3 eV (12%).", "adsorption_energy_eV": {"r²SCAN+rVV10": -0.89, "rev-vdW-DF2": -0.73, "RPBE-D3": -0.66, "HSE06-D3": -0.82, "ωB97M-V": -0.9}, "agreement": "The 5 functionals agree on the sign. They span 0.24 eV, or 27% of r²SCAN+rVV10's value.", "lower_product_from_another_start": {"about": "So in r²SCAN+rVV10 the whole adsorbate is at best metastable. The barrier to this wasn't calculated and may be high, and other products may lie lower.", "binding": "It is split into FXe (bonded to the surface's O) and F (bonded to the surface's In). Within the adsorbate 1 Xe–F bond opened.", "energy_from_the_same_zero_eV": {"r²SCAN+rVV10": -2.16, "rev-vdW-DF2": -1.84, "RPBE-D3": -1.73, "HSE06-D3": -2.03, "ωB97M-V": -2.11}}, "log10_of_the_desorption_rate_per_s": {"about": "Only an estimate, which takes the binding energy for the barrier. Its prefactor of 1e16 per second is assumed, and could be off by two or three powers of ten. Each 0.1 eV of error in the energy is about another, and r²SCAN+rVV10 mostly binds too strongly, so the true rate is probably higher, and may lie outside the range. A reaction may come first.", "150 °C": {"r²SCAN+rVV10": 5, "range_over_the_functionals": [5, 8]}, "300 °C": {"r²SCAN+rVV10": 8, "range_over_the_functionals": [8, 10]}}, "in_r²SCAN+rVV10": {"geometry": {"about": "A bond here is a distance within 0.4 Å of the sum of two covalent radii, or 0.3 Å with H.", "binding": "1 of its F is bonded to 1 In of the surface.", "bonds_to_the_surface": {"adsorbate F (which had bonds to 1 Xe) to surface In (which had bonds to 5 O)": {"ang": [2.37], "bond_index_ICOBI": [0.18]}}, "height_of_its_lowest_F_over_the_outermost_O_ang": 0.86, "its_most_changed_bonds_free_and_adsorbed_ang": {"Xe–F": [[1.993, 2.098], [1.993, 1.968]]}, "largest_move_in_the_slab_but_for_H_ang": {"In": 0.07}, "shortest_distance_to_its_periodic_images_ang": 12.47}, "parts_of_the_energy_eV": {"straining_the_slab": 0.06, "straining_the_adsorbate": 0.1, "joining_the_two_in_those_shapes": -1.05}, "rVV10's_term_within_the_whole_eV": -0.21, "bader_charges_e": {"net_on_the_adsorbate's_atoms": -0.03, "at_its_closest_bonds_before_and_after": {"adsorbate F (which had bonds to 1 Xe)": [-0.6, -0.68], "surface In (which had bonds to 5 O)": [1.89, 1.95]}}, "dipole_of_the_free_adsorbate_debye": 0.0, "shift_of_the_vacuum_level_on_adsorption_eV": -0.18, "vibrations": {"about": "Harmonic and unscaled. The slab is fixed but for atoms bonded to the adsorbate (unless 6.5 or more times as heavy as their partner), so some modes are partly the slab's. The zero-point change is with all of it fixed. The adsorbed list has only modes with over 12% of their kinetic energy on the adsorbate. Modes against the surface are rough, and those under 100 cm⁻¹ aren't listed.", "free_per_cm": [549, 508, 209, 208], "adsorbed_per_cm": [542, 413, 257, 201, 195, 102], "change_of_zero_point_energy_on_adsorption_eV": 0.01}, "other_relaxed_structures": [{"binding": "Its F is near enough to the surface's In for a long or partial bond.", "closest_bonds": ["adsorbate F (which had bonds to 1 Xe) to surface In (which had bonds to 5 O), 2.39 Å"], "energy_from_the_same_zero_eV": -0.89}], "structure": {"about": "In Å, from the slab's nearest atom, with z along the outward normal.", "cell_ang": [[14.324, 0.0, 0.0], [-7.162, 12.405, 0.0], [0.0, 0.0, 29.0]], "adsorbate": ["Xe -0.09 -1.79 3.39", "F -1.19 -1.01 1.78", "F 0.78 -2.55 4.98"], "nearest_atoms_of_the_slab": ["In 0.00 0.00 0.00", "O 1.56 -1.14 0.93", "O -0.34 -1.89 -0.96", "O -1.98 0.53 -0.71", "In -1.76 -3.45 -0.41", "O -3.50 -2.31 -0.47", "O -0.12 2.08 0.58", "In -3.95 -0.09 -0.18", "O -0.04 -4.32 0.44", "In 1.51 -2.98 -0.22"]}}, "orbital_levels_from_the_vacuum_eV": {"about": "A thin slab's edges differ from a thick crystal's, and may be those of either face. An empty level within 1.2 eV of the vacuum is left out.", "r²SCAN+rVV10": {"clean_slab_over_the_whole_zone": {"highest_filled": -6.5, "lowest_empty": -5.09}, "free_adsorbate": {"highest_filled": -8.55, "lowest_empty": -3.85}, "with_the_adsorbate_on_the_mesh": {"highest_filled": -6.34, "lowest_empty": -4.95, "shares_of_those_on_the_adsorbate": [0.0, 0.2]}}, "HSE06": {"clean_slab_over_the_whole_zone": {"highest_filled": -7.18, "lowest_empty": -4.79}, "free_adsorbate": {"highest_filled": -9.5, "lowest_empty": -3.48}, "with_the_adsorbate_on_the_mesh": {"highest_filled": -7.0, "lowest_empty": -4.63, "shares_of_those_on_the_adsorbate": [0.0, 0.12]}}}, "runs_below": "They are those on the slab with its adsorbate, and any that ran out of memory. The references' had like inputs, and are left out with their warnings. The first steps were stopped after six on purpose, which the DFT code can call a failure.", "run_times": ["search for poses with the learned potential PET-MAD-S 1.6.0 and D3 (123 atoms): 992 s on 16 vCPUs (AMD EPYC).", "r²SCAN+rVV10 first steps from several poses in the DFT code, 4 runs (123 atoms): 196 to 1,463 s each on 8 vCPUs (AMD EPYC, Intel Xeon).", "r²SCAN+rVV10 relaxation, 5 runs (123 atoms): 70 to 458 s each on 8 vCPUs (AMD EPYC, Intel Xeon).", "relaxations with a learned potential, and not DFT (123 atoms): 27 s on one shared H100.", "r²SCAN+rVV10 forces at displaced structures, for vibrations, in the DFT code (123 atoms): 795 s on 8 vCPUs (AMD EPYC).", "r²SCAN+rVV10 single point, 3 runs (123 atoms): 136 to 279 s each on 16 vCPUs (Intel Xeon).", "rev-vdW-DF2 and RPBE single points, 2 runs (123 atoms): 52 to 71 s each on 8 vCPUs (AMD EPYC, Intel Xeon).", "HSE06 single point, 2 runs (123 atoms): 460 s each on 8 vCPUs (AMD EPYC).", "run in the DFT code that needed more memory, 2 runs: 878 to 982 s each on 8 vCPUs (AMD EPYC).", "ωB97M-V single point, 2 runs (123 atoms): 1,073 to 1,453 s each on 16 vCPUs (AMD EPYC, Intel Xeon)."]}